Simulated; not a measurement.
{"formula": "HfZr5Si4", "space_group": "P4/m", "property": "Bader charges", "method": {"name": "r²SCAN, with Bader's analysis of the density", "program": "our DFT code", "known_error": "In our tests on over 100 crystals, our DFT code's and VASP's mean charges of an element differed by 0.01 e in the median, and by about 0.3 e at most, in perchlorates, where our DFT code's match a calculation with all the electrons."}, "notes": ["Sites are numbered by element in the order of the structure's list, and are given only where an element's atoms differ by 0.05 e or more.", "A Bader charge is not an oxidation state: in a salt it's usually smaller, and in an alloy it also counts how the atoms share the space.", "Our own script averages the atoms' charges, and gives any maximum of the density on a bond between two like atoms of a non-metal or metalloid to those atoms.", "Electrons between the atoms, as in an electride, count as an atom's unless the density has a maximum there.", "The values leave out spin–orbit coupling."], "structure": {"cell": {"a": 7.08, "c": 3.709}, "sites": [["Hf", "1a", 0, 0, 0], ["Zr", "1c", 0.5, 0.5, 0], ["Zr", "4k", 0.1732, 0.3261, 0.5], ["Si", "4j", 0.1218, 0.6235, 0]], "relaxed_in": "r²SCAN", "starting_structure": "a calculated one, made by putting other elements into a structure from the Materials Project or the Crystallography Open Database and relaxing it with the learned potential PET-OMat"}, "values": {"mean_charges_e": {"Hf": 0.86, "Zr": 1.16, "Si": -1.67}, "charges_of_unlike_sites_e": {"Zr1": 0.92, "Zr2": 1.22}, "mean_basin_volumes_Å3": {"Hf": 18.2, "Zr": 16.1, "Si": 21.8}}, "ground_state": {"method": "r²SCAN", "program": "our DFT code", "energy_above_hull_meV_per_atom": 0, "magnetic_order": "none"}, "run_times": {"this_property": ["Our DFT code, r²SCAN single point with Bader charges (10 atoms, 450 k-points): 22 s on 4 vCPUs (AMD EPYC)."]}}